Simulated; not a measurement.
{"formula": "Gd2ZrO5", "space_group": "Cmcm", "property": "Bader charges", "method": {"name": "r²SCAN, with Bader's analysis of the density", "program": "our DFT code", "known_error": "In our tests on over 100 crystals, our DFT code's and VASP's mean charges of an element differed by 0.01 e in the median, and by about 0.3 e at most, in perchlorates, where our DFT code's match a calculation with all the electrons."}, "notes": ["A Bader charge is not an oxidation state: in a salt it's usually smaller, and in an alloy it also counts how the atoms share the space.", "Our own script averages the atoms' charges, and gives any maximum of the density on a bond between two like atoms of a non-metal or metalloid to those atoms.", "The remaining notes are on the crystal's structure and ground state.", "The gap in r²SCAN is typically 20 to 30% too narrow, by our tests.", "r²SCAN can choose the wrong magnetic order, or give one to a crystal that really has none."], "caution": "The crystal's structure or ground state is in some doubt; see the notes after the results.", "values": {"mean_charges_e": {"Gd": 2.14, "Zr": 2.66, "O": -1.39}, "mean_basin_volumes_Å3": {"Gd": 15.8, "Zr": 10.8, "O": 17.3}}, "structure": {"cell": {"a": 4.135, "b": 11.406, "c": 10.972}, "sites": [["Gd", "8f", 0, 0.1397, 0.0674], ["Zr", "4c", 0, 0.8252, 0.25], ["O", "4c", 0, 0.2671, 0.25], ["O", "8f", 0, 0.049, 0.6193], ["O", "8f", 0, 0.2884, 0.5883]], "relaxed_in": "r²SCAN", "starting_structure": "a calculated one, made by putting other elements into a structure from the Materials Project or the Crystallography Open Database and relaxing it with the learned potential PET-OMat"}, "ground_state": {"method": "r²SCAN", "program": "our DFT code", "energy_above_hull_meV_per_atom": 54, "magnetic_order": "antiferromagnetic"}, "notes_on_the_results": {"notes": ["The remaining notes are on the crystal's structure and ground state.", "Learned potentials relaxed some other structures of this formula and put them higher, and DFT didn't calculate them, so one may still be lower."]}, "run_times": {"this_property": ["Our DFT code, r²SCAN single point with Bader charges (16 atoms, 180 k-points, spin-polarised): 59 s on 16 vCPUs (AMD EPYC)."]}}